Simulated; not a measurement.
{"formula": "Cu2ZnSiSe2S2", "space_group": "Fmm2", "property": "electric field gradients and quadrupole couplings", "method": {"name": "r²SCAN", "program": "dft", "known_error": "In our tests on 74 crystals, 83 quadrupole couplings of various elements lay typically 10% from the measured ones, and within 25% four times in five, though small ones can be far off."}, "notes": ["The gradients are for atoms at rest. Vzz is the tensor's principal value of largest size. A coupling is the size of eQVzz/h, for the isotope's tabulated quadrupole moment Q (Stone, IAEA, INDC(NDS)-0833, 2021).", "The remaining notes are on the crystal's structure and ground state.", "r²SCAN puts Cu's and Ag's filled d levels too high, so such a compound's gap is typically 0.6 to 1.1 eV too narrow, and can close."], "structure": {"cell": {"a": 7.535, "b": 7.652, "c": 10.792}, "sites": [["Cu", "8b", 0.25, 0.25, 0], ["Zn", "4a", 0, 0, 0.2303], ["Si", "4a", 0, 0, 0.7315], ["Se", "8c", 0, 0.2376, 0.8604], ["S", "8d", 0.232, 0, 0.6124]], "relaxed_in": "r²SCAN", "starting_structure": "a calculated one from the Open Quantum Materials Database"}, "values": {"sites": {"Cu": {"Vzz_1e21_V_per_m2": 2.46, "asymmetry": 0.36, "Vzz_axis": "at 84° to its shortest bond (to S)", "isotope": "63Cu", "quadrupole_coupling_size_MHz": 13.1, "highest_NQR_line_MHz": 6.68}, "Zn": {"Vzz_1e21_V_per_m2": 2.93, "asymmetry": 0.1, "isotope": "67Zn", "quadrupole_coupling_size_MHz": 8.64, "highest_NQR_line_MHz": 2.59}, "Si": {"Vzz_1e21_V_per_m2": -0.2, "asymmetry": 0.38}, "Se": {"Vzz_1e21_V_per_m2": 24.0, "asymmetry": 0.69}, "S": {"Vzz_1e21_V_per_m2": 9.93, "asymmetry": 0.22, "isotope": "33S", "quadrupole_coupling_size_MHz": 16.7, "highest_NQR_line_MHz": 8.4}}}, "ground_state": {"method": "r²SCAN", "program": "dft", "energy_above_hull_meV_per_atom": 14, "magnetic_order": "none"}, "notes_on_the_results": {"notes": ["By Löwdin's projections, Cu's d orbitals hold 9.83 electrons, and dxy + dx²−y² − (dxz + dyz)/2 − dz² is 0.00, with z along the axis of Vzz. These counts move charge from anions to cations, so they compare only between sites with like neighbours, and to about 0.03 electron. A positive imbalance makes Vzz more positive, but uneven p orbitals, which aren't counted, often outweigh it."]}, "run_times": {"this_property": ["r²SCAN single point with electric field gradients (8 atoms, 245 k-points): 15 s on 4 vCPUs (AMD EPYC).", "r²SCAN single point (8 atoms, 245 k-points): 18 s on 4 vCPUs (AMD EPYC).", "Together these used 2.2 vCPU-minutes."]}}